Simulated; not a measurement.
{"formula": "Ag12Al3Sn", "space_group": "P4/mmm", "property": "relaxed structure and formation energy", "method": {"name": "r²SCAN", "program": "dft", "known_error": "On alloys and other crystals with few anions or none in our tests, it missed measured formation enthalpies by 0.05 eV per atom and volumes by 1.5% on average. Its competing phases and elements may have used any of our builds. Put on one zero, their energies agreed within 0.13 meV per atom in nine of ten, but about one magnetic run in fifty ended in another state."}, "notes": ["A learned potential took the relaxation's first steps, and DFT finished it. No distortion of lower symmetry was looked for, except any that an order of spins or orbitals brings, so the crystal may be unstable against one.", "The values with spin–orbit coupling rest on a further run, with no atom moved. All the others leave it out.", "The hull is built from a list of measured and predicted phases of these elements, in the same method. Most of those were relaxed by a learned potential and then loosely by DFT, which in a few left the potential's cell as it was.", "In our tests the cohesive energies of 22 transition metals missed by 0.4 eV per atom on average, and a compound carries its elements' errors in proportion.", "The states at the Fermi level are averaged over about 0.1 eV.", "A label such as Ag1 counts that element's sites, in the structure's order.", "The formation energy is relative to fcc Ag, fcc Al and grey Sn.", "Our list of phases has no other structure of this formula, so none was compared.", "r²SCAN puts grey tin, the reference for Sn, about 0.1 eV per atom too far below white tin, the metal (against the real difference in Mehl et al., arXiv:2010.07168). So a metal's formation energy can be about 0.1 eV too high for each Sn atom, as our fit to measured intermetallics also finds, with a wide scatter. That changes its energy above the hull only where elemental Sn is a competing phase."], "structure": {"cell": {"a": 4.098, "c": 16.393}, "sites": [["Ag", "1a", 0, 0, 0], ["Ag", "1b", 0, 0, 0.5], ["Ag", "2g", 0, 0, 0.2437], ["Ag", "4i", 0, 0.5, 0.1217], ["Ag", "4i", 0, 0.5, 0.3652], ["Al", "1c", 0.5, 0.5, 0], ["Al", "2h", 0.5, 0.5, 0.2439], ["Sn", "1d", 0.5, 0.5, 0.5]], "relaxed_in": "r²SCAN", "before_relaxation": {"source": "a calculated one from the Alexandria database", "space_group": "P4/mmm", "cell": {"a": 4.165, "c": 16.369}, "sites": [["Ag", "1a", 0, 0, 0], ["Ag", "1b", 0, 0, 0.5], ["Ag", "2g", 0, 0, 0.2438], ["Ag", "4i", 0, 0.5, 0.1219], ["Ag", "4i", 0, 0.5, 0.3654], ["Al", "1c", 0.5, 0.5, 0], ["Al", "2h", 0.5, 0.5, 0.2446], ["Sn", "1d", 0.5, 0.5, 0.5]]}}, "values": {"formation_energy_eV_per_atom": 0.0, "energy_above_hull_meV_per_atom": 58, "cohesive_energy_eV_per_atom": 3.03, "band_gap_eV": 0.0, "states_at_fermi_level_per_eV_per_atom": 0.31, "unenhanced_sommerfeld_coefficient_mJ_per_K2_per_mol_of_atoms": 0.73, "density_g_per_cm3": 9.01, "volume_Å3_per_atom": 17.21, "magnetic_order": "none", "formation_energy_with_spin_orbit_eV_per_atom": -0.001, "band_gap_with_spin_orbit_eV": 0.0, "states_at_fermi_level_with_spin_orbit_per_eV_per_atom": 0.31, "dimensions_of_bonding": 3, "is_polar": false, "nearest_neighbours_Å": {"Ag–Al": 2.85, "Ag–Ag": 2.86, "Ag–Sn": 2.9}, "neighbours": {"Ag1, Ag3 and Ag4": "8 Ag at 2.86 to 2.90 Å and 4 Al at 2.86 to 2.90 Å [cuboctahedron]", "Ag2": "4 Sn at 2.90 Å and 8 Ag at 3.01 Å [cuboctahedron]", "Ag5": "2 Al at 2.85 Å, 8 Ag (2 at 2.86, 4 at 2.90 and 2 at 3.01 Å) and 2 Sn at 3.01 Å [cuboctahedron]", "Al1 and Al2": "12 Ag at 2.85 to 2.90 Å [cuboctahedron]", "Sn": "12 Ag (4 at 2.90 and 8 at 3.01 Å) [cuboctahedron]"}, "shortest_distances_of_other_pairs_Å": {"Al–Al": 4.0}, "lowest_mixture_of_other_formulas": [{"formula": "Ag4Al", "space_group": "P2_13", "share_of_atoms": 0.938, "formation_energy_eV_per_atom": -0.062, "structure_is_by_analogy": true}, {"formula": "Sn", "share_of_atoms": 0.062}], "energy_above_that_mixture_meV_per_atom": 58}, "notes_on_the_results": {"notes": ["No lower state came from starting with parallel spins."]}, "run_times": {"relaxation_and_ground_state": ["The learned potential PET-MAD, first guess at the structure, which DFT may not use (16 atoms): 12 s on 4 vCPUs (AMD EPYC).", "r²SCAN single point, 4 runs (16 atoms): from 19 s (32 k-points, spin-polarised) to 39 s (144 k-points, spin-polarised, light settings) on 4 vCPUs (Intel Xeon), summing to 1.9 min.", "r²SCAN single point (16 atoms, 726 k-points): 27 s on 16 vCPUs (Intel Xeon).", "r²SCAN relaxation, 2 runs (16 atoms): 15 s (243 k-points, 9 steps) and 70 s (726 k-points, 7 steps) on 16 vCPUs.", "r²SCAN single point with band energies (16 atoms, 196 k-points, bands at 103 k-points): 9 s on 16 vCPUs (AMD EPYC).", "r²SCAN single point with density of states (16 atoms, 98 k-points, 784-point k-mesh for the density of states): 13 s on 16 vCPUs (Intel Xeon).", "r²SCAN+SOC single point with density of states (16 atoms, 98 k-points, 784-point k-mesh for the density of states): 62 s on 16 vCPUs (Intel Xeon).", "Together these used 61 vCPU-minutes."]}}